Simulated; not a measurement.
{"formula": "SmRh3B", "space_group": "Pm-3m", "property": "Bader charges", "method": {"name": "r²SCAN, with Bader's analysis of the density", "program": "our DFT code", "known_error": "In our tests on ten compounds of lanthanides with 4f in the core, our DFT code's charge on the lanthanide was 0.03 to 0.08 e higher than VASP's, and no other element's differed by more."}, "notes": ["A Bader charge is not an oxidation state: in a salt it's usually smaller, and in an alloy it also counts how the atoms share the space.", "Our own script averages the atoms' charges, and gives any maximum of the density on a bond between two like atoms of a non-metal or metalloid to those atoms.", "Electrons between the atoms, as in an electride, count as an atom's unless the density has a maximum there.", "The remaining notes are on the crystal's structure and ground state.", "Sm is calculated as trivalent, with its 4f electrons held in the core, so their moment and levels are left out. Its PAW file is pslibrary's, regenerated with an added f projector that was set by agreement with VASP."], "caution": "The crystal's structure or ground state is in some doubt; see the notes after the results.", "values": {"mean_charges_e": {"Sm": 1.6, "Rh": -0.5, "B": -0.09}, "mean_basin_volumes_Å3": {"Sm": 15.8, "Rh": 17.3, "B": 6.8}}, "structure": {"cell": {"a": 4.204}, "sites": [["Sm", "1a", 0, 0, 0], ["Rh", "3c", 0, 0.5, 0.5], ["B", "1b", 0.5, 0.5, 0.5]], "relaxed_in": "r²SCAN", "starting_structure": "a measured one from the Crystallography Open Database"}, "ground_state": {"method": "r²SCAN", "program": "our DFT code", "energy_above_hull_meV_per_atom": 0, "magnetic_order_without_4f_moments": "ferromagnetic", "kind_of_order_is_decided_in_this_method": false}, "notes_on_the_results": {"notes": ["The remaining notes are on the crystal's structure and ground state.", "The magnetic order is undecided, since the lowest states are too close to rank with confidence. DFT often gives a metal weak moments, outside its 4f shells, that the real one lacks, so this one's may not be real."]}, "run_times": {"this_property": ["Our DFT code, r²SCAN single point with Bader charges (5 atoms, 1,372 k-points, spin-polarised): 35 s on 4 vCPUs (AMD EPYC)."]}}